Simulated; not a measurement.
{"formula": "BaFe2OS2", "space_group": "Pmmn", "property": "effective masses", "method": {"name": "r²SCAN without spin–orbit coupling or phonons, as the bare bands' conductivity masses, averaged over each edge's carriers at 300 K", "program": "The DFT code and BoltzTraP2 26.3.1", "known_error": "We have no test on magnets or on bands as narrow as its electrons' and holes', whose masses depend strongly on the functional, and whose real carriers often hop as small polarons."}, "notes": ["A carrier's mass is the harmonic mean over directions.", "The distance to the next band is the least at one k-point, among the states within 0.1 eV of the edge.", "The masses are averaged over magnetic domains.", "The moments are held in their order, which a real crystal may have lost at 300 K. Another order, even of nearly the same energy, can halve or double a heavy mass.", "The remaining notes are on the crystal's structure and ground state.", "r²SCAN can choose the wrong magnetic order, or give one to a crystal that really has none.", "r²SCAN puts the magnetic metals Cr, Fe and Co too low in energy beside many of their compounds, so this crystal's energy above the hull may be too high."], "caution": "Some of these results are doubtful; see the notes after them.", "values": {"electron_mass_mₑ": 6.2, "electron_masses_by_direction_mₑ": {"along a": 4.1, "along c": 5.6, "along b": 15}, "electron_density_of_states_mass_mₑ": 5.3, "effective_density_of_conduction_states_at_300_K_per_cm3": 3.1e+20, "distance_to_the_next_conduction_band_of_its_spin_eV": 0.0, "hole_mass_mₑ": 10, "hole_masses_by_direction_mₑ": {"along c": 5.6, "along a": 13, "along b": 25}, "hole_density_of_states_mass_mₑ": 15, "effective_density_of_valence_states_at_300_K_per_cm3": 1.4e+21, "distance_to_the_next_valence_band_of_its_spin_eV": 0.0}, "structure": {"origin_choice": 2, "cell": {"a": 3.956, "b": 9.447, "c": 6.528}, "sites": [["Ba", "2a", 0.25, 0.25, 0.011], ["Fe", "4e", 0.25, 0.5729, 0.3872], ["O", "2b", 0.25, 0.75, 0.2607], ["S", "4e", 0.25, 0.5405, 0.7374]], "relaxed_in": "r²SCAN", "starting_structure": "a calculated one from the Materials Project"}, "ground_state": {"method": "r²SCAN", "program": "dft", "energy_above_hull_meV_per_atom": 16, "magnetic_order": "antiferromagnetic"}, "notes_on_the_results": {"notes": ["Two bands of one spin meet at the valence top.", "The gap of these bands, 0.56 eV, is well under HSE06's, 2.49, but HSE06 can overstate the gaps of such compounds, so either may be the nearer.", "The real crystal may be a metal, without these band edges.", "The magnetic cell is twice as large as the crystal's primitive cell. That folds the bands, so the next band can be the same one, brought from another wavevector.", "The remaining notes are on the crystal's structure and ground state.", "In its magnetic order, a distortion strains the crystal by up to 0.8% and shifts atoms by up to 0.04 Å, which is averaged out in the structure that is given.", "Without a U, the gap in r²SCAN of a compound with moments on an open d shell can be several times too narrow."]}, "run_times": {"this_property": ["r²SCAN single point with band energies, 6 runs (24 atoms, 96 k-points, spin-polarised): from 14 s (bands at 1 k-point) to 1.8 min (bands at 320 k-points) on 16 vCPUs (AMD EPYC), summing to 6.0 min.", "BoltzTraP2, band interpolation and Boltzmann transport (24 atoms, 16 bands, 355 irreducible k-points): 9 s on 4 vCPUs (AMD EPYC).", "Together these used 97 vCPU-minutes."]}}